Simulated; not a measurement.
{"formula": "Fe(H2PO2)3", "space_group": "R-3", "property": "lattice thermal conductivity", "of": {"temperature_K": 600}, "method": {"name": "the phonons' Boltzmann equation with three-phonon, four-phonon and isotope scattering but none by spins, and wave-like tunnelling between branches, on forces from r²SCAN+rVV10", "program": "The DFT code, phono3py 4.13 and FourPhonon 1.3, with our own scripts for the force constants", "known_error": "In our tests near 300 K, some in PBEsol, crystals that were too anharmonic for this method or had imaginary modes came out at 0.3 to 4 times the measured value."}, "notes": ["The forces are those of the ferrimagnetic state that was calculated, at 0 K. Heat that the spins carry is left out, and so is their scattering of phonons. That scattering would lower the lattice's part, above all where the spins are disordered. In our test at 300 K, MnF₂, MnO and MnTe, and NiO and Fe₂O₃ with a U, came out at 0.7 to 1.4 times their measured conductivities, but Cr₂O₃ at 3.4 times.", "An element's sites are numbered in the order in which the structure lists them.", "Wavevectors q are in the reciprocal axes of the conventional cell. After ≡ comes the shortest equivalent one.", "The remaining notes are on the crystal's structure and ground state.", "Without a U, the gap in r²SCAN+rVV10 of a compound with moments on an open d shell can be several times too narrow.", "r²SCAN+rVV10 can choose the wrong magnetic order, or give one to a crystal that really has none."], "caution": "Some of these results are doubtful; see the notes after them.", "values": {"conductivity_W_per_m_K": null}, "structure": {"cell": {"a": 10.761, "c": 9.707}, "sites": [["Fe", "3a", 0, 0, 0], ["Fe", "3b", 0, 0, 0.5], ["H", "18f", 0, 0.3409, 0.4187], ["H", "18f", 0.0698, 0.5049, 0.9046], ["P", "18f", 0.0129, 0.8057, 0.2461], ["O", "18f", 0.0432, 0.1702, 0.6182], ["O", "18f", 0.0538, 0.1739, 0.8839]], "relaxed_in": "r²SCAN+rVV10", "starting_structure": "a measured one from the Crystallography Open Database"}, "ground_state": {"method": "r²SCAN+rVV10", "program": "dft", "energy_above_hull_meV_per_atom": 107, "magnetic_order": "ferrimagnetic"}, "notes_on_the_results": {"notes": ["The conductivity isn't settled, since the calculation gives its phonons a mean width of 11.2% of their frequencies, which is too wide for the method, whose limit is 8%. That width may be the method's error, since the crystal has stiff bonds, with phonons up to 2508 cm⁻¹, and where such bonds swing, as in a molecular ion, this method can overstate four-phonon scattering. Without four-phonon scattering, whose calculated rates are unsure once they are so high, the mean width would be 3.1%. The fitted force constants give no imaginary phonon.", "Much of the heat would pass by tunnelling between modes, which this method overestimates in a crystal of weakly bound layers, chains or molecules. The solution itself came to 1.41 W/(m K), as a mean over directions. That and the figures below may be far off, and count as no values. In our tests, crystals that were too anharmonic mostly came out at 0.4 to 0.9 times their measured conductivities, but CuI at 4 times. The force constants were fitted to the forces in 48 randomly displaced supercells, with Born charges found by perturbation theory with PBEsol+U, on the crystal as relaxed in that, with a U of 3.5 eV on Fe.", "By direction, the solution came to 1.13 W/(m K) in the plane of a and b, and 1.98 along c. The lowest isn't settled, since much of it is tunnelling between modes, which this method overestimates across weakly bound layers or chains.", "The heat capacity is 2.97 MJ/(m³ K). In displacements as large as classical thermal motion's, the cubic forces are 21% of the harmonic ones. The strongest bonds set that figure, which says little of a loosely held atom. Over all the modes, most of which carry little heat, the phonons' widths are on average 11.2% of their frequencies, and would be 3.1% without four-phonon scattering. Four-phonon collisions make 54% of the scattering of those that carry the heat.", "Half of the heat is carried by phonons below 51 cm⁻¹, and nine tenths below 240, in a spectrum that reaches 2508 and whose widest gap runs from 1226 to 2464. Half is carried by free paths of over 4.1 nm, in modes that hold 0.70% of the heat capacity. Half is carried by phonons that are faster than 2.5 km/s, and half by those that live longer than 1.8 ps. These medians follow whichever modes still carry the heat, so more scattering can raise them.", "By frequency, in steps of 200 cm⁻¹ from zero, the shares of the heat are 88, 5, 1, 0, 0 and 6%. By branch, counted from the lowest at each wavevector, the first 6 carry 25, 27, 14, 3, 2 and 3%, and the other 90 together 27%.", "These are the 8 modes with the largest shares of the heat on this mesh of 135 wavevectors, each with its number of equivalent wavevectors, its frequency, speed and lifetime, and their joint share: branch 2 at q = (1/3, 0, 0), ×6, 33 cm⁻¹, 3.0 km/s, 4.5 ps, 8.3%; branch 1 at q = (1/3, 0, 0), ×6, 24 cm⁻¹, 2.2 km/s, 6.2 ps, 6.3%; branch 2 at q = (0, 1/3, 1/5), ×6, 37 cm⁻¹, 2.5 km/s, 4.5 ps, 5.1%; branch 3 at q = (0, 0, 1/5), ×2, 51 cm⁻¹, 7.2 km/s, 2.4 ps, 4.6%; branch 3 at q = (1/3, 0, 0), ×6, 39 cm⁻¹, 3.3 km/s, 2.0 ps, 4.6%; branch 1 at q = (0, 1/3, 1/5), ×6, 30 cm⁻¹, 2.3 km/s, 4.5 ps, 4.3%; branch 1 at q = (1/3, 0, 1/5), ×6, 34 cm⁻¹, 2.5 km/s, 3.3 ps, 3.6%; branch 1 at q = (0, 0, 1/5), ×2, 22 cm⁻¹, 3.2 km/s, 8.8 ps, 3.4%. The modes nearest Γ also stand for the longer waves that the mesh misses, so their shares, and those of the lowest frequencies, depend on the mesh. The four-phonon rates are sampled at random, so the lifetime and share of a mode that is scattered mostly that way can be far off.", "It would be 69% higher without four-phonon scattering, the same with one isotope of each element, and the same by relaxation times. Tunnelling between modes gives 61% of it, or 0.87 W/(m K), which is left out of the shares of the heat above. Our own correction for the longest sound waves, which phono3py's mesh samples poorly, gives 7% of the conductivity. In grains of 100 nm, whose walls scatter every phonon, it is 1.37 W/(m K), or 97% as much. That includes 0.87 W/(m K) of tunnelling, which was calculated again with the walls' scattering added to the modes' widths. Of the heat in those grains, tunnelling aside, half is carried below 51 cm⁻¹ and nine tenths below 264, and the lowest three branches carry 63%. Tunnelling isn't calculated again for the mean values without four-phonon scattering and with one isotope of each element, but is held at 0.87 W/(m K).", "By the fitted force constants, the lowest optical mode at Γ is 68 cm⁻¹, moving the atoms mostly perpendicular to c, with 46% of its kinetic energy on O (23% on O1 and 22% on O2), 38% on Fe (20% on Fe2 and 19% on Fe1) and 12% on P; and the lowest mode of the waves that double the cell, at q = (0, 1/2, 1) ≡ (1/2, 1/2, 0), is 53 cm⁻¹, moving the atoms mostly perpendicular to c, with 39% of its kinetic energy on O (22% on O1 and 17% on O2), 32% on P and 27% on Fe (16% on Fe2 and 11% on Fe1). A mode can be low because its atoms are heavy, so these shares needn't show which atom is held most loosely.", "At 600 K its phonons are strongly damped. Heat then also shifts their frequencies, which is left out, and can change the value by a third or more. The widths and the four-phonon share may be too high, and the conductivity too low, since the crystal has stiff bonds, with phonons up to 2508 cm⁻¹, and where such bonds swing, as in a molecular ion, this method can overstate four-phonon scattering. Hydrogen's zero-point motion is large, and its effect on the force constants is left out. In our test, r²SCAN gave LiH 1.5 times its measured conductivity, and NaH 3 times a pressed pellet's.", "A separate calculation of its harmonic spectrum, by frozen waves, found no imaginary mode at its own wavevectors.", "The remaining notes are on the crystal's structure and ground state.", "Its volume ends 8% smaller than in the measured structure from which it began. The calculation leaves out thermal and zero-point expansion.", "Its opposed Fe moments are equal, as in an antiferromagnet, and it counts as ferrimagnetic only because no symmetry relates their sites."]}, "run_times": {"this_property": ["Drawing of randomly displaced supercells: 3 s on 4 vCPUs (AMD EPYC).", "r²SCAN+rVV10 single point, 52 runs (spin-polarised): from 10 s (96 atoms, 4 k-points) to 51 s (160 atoms, 2×2×2 k-mesh) on 16 vCPUs (AMD EPYC), summing to 19 min.", "PBEsol+U single point (32 atoms, 54 k-points, spin-polarised): 12 s on 4 vCPUs (AMD EPYC).", "PBEsol+U relaxation, 2 runs (32 atoms, spin-polarised): 14 s (128 k-points, 2 steps) and 17 s (54 k-points, 9 steps) on 16 vCPUs (AMD EPYC).", "PBEsol+U single point with band energies, 2 runs (32 atoms, 128 k-points, spin-polarised): 9 s (bands at 18 k-points) and 27 s (bands at 32 k-points) on 16 vCPUs (AMD EPYC).", "PBEsol+U DFPT permittivity and Born charges with their ground state (32 atoms, 54 k-points, further k-points of its own for the field's response, spin-polarised): 40 s on 16 vCPUs (AMD EPYC).", "phono3py and FourPhonon, phonon Boltzmann transport with three-phonon scattering and randomly sampled four-phonon processes, after a fit of force constants to given forces (32 atoms, 135 three-phonon q-points): 7.6 min on 16 vCPUs (AMD EPYC).", "Together these used 7.5 vCPU-hours."]}}